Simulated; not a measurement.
{"formula": "Bi4Ge3O12", "space_group": "I-43d", "property": "the electronic and static permittivities, Born charges and optical vibrations at Γ", "method": {"name": "the dielectric response, starting from the crystal as relaxed in revPBE+D3", "program": "our DFT code", "run_in": "revPBE+D3", "as_run": ["Our DFT code calculated the response to a field and the vibrations at Γ by perturbation theory in revPBE+D3, for the relaxed crystal."], "by_quantity": ["birefringence: revPBE+D3, of the electrons alone, at long wavelengths; in size", "refractive index: revPBE+D3, of the electrons alone, at long wavelengths"], "in_general": "Perturbation theory gives the electronic permittivity and, except in most magnets, the Born charges. Where it can't take the ground state's functional, another stands in. Harmonic vibrations give the ions' part. Against measurements, r²SCAN's electronic permittivity was typically 5% off (HSE06's 2%), at worst 31% high or 66% low, and the top frequency 3%. Across 120 crystals, r²SCAN's static permittivity was typically 4% off below 20, and 21% above. Our DFT code gives the electrons' response and force constants. A repeat uses VASP. Our own scripts take slopes where runs give only forces or Berry phases, impose symmetry and sum rules, find the modes, and apply Gonze and Lee's formulas."}, "notes": ["Our DFT code calculated the response to a field and the vibrations at Γ by perturbation theory in revPBE+D3, for the relaxed crystal."], "values": {"electronic_permittivity": 4.65, "static_permittivity": 17.3, "refractive_index": 2.157, "birefringence": 0, "lowest_optical_vibration_at_Γ_in_cm⁻¹": 46, "highest_vibration_at_Γ_without_the_longitudinal_shift_in_cm⁻¹": 771, "highest_vibration_at_Γ_with_the_longitudinal_shift_in_cm⁻¹": 771}, "structure": {"cell": {"a": 10.546}, "sites": [["Bi", "16c", 0.0841, 0.0841, 0.0841], ["Ge", "12a", 0.375, 0, 0.25], ["O", "48e", 0.0402, 0.1255, 0.6765]], "relaxed_in": "revPBE+D3", "starting_structure": "a measured one from the Crystallography Open Database"}, "notes_on_the_results": {"notes": ["Electronic permittivity ε∞, with the ions held: 4.65. Well below the gap and above the vibrations, the mean gives a refractive index of 2.157.", "Born charges in e, as means over directions: Bi +4.35 (principal values +3.60, +4.72 and +4.72), Ge +3.69 (principal values +3.27, +3.90 and +3.90), O −2.37 (principal values −3.48, −2.52 and −1.12).", "Static permittivity, with the ions free and the cell held: 17.3. Of the 12.6 that the ions add to the mean, 4.70 comes from the vibration at 147 cm⁻¹ (kinetic energy 43% O, 31% Ge and 26% Bi), 2.29 from that at 171 cm⁻¹ (57% O and 35% Ge) and 1.94 from that at 345 cm⁻¹ (71% O and 28% Ge). The lowest vibration that adds 0.1 or more is at 63 cm⁻¹ (89% Bi), and adds 1.11. The polar vibrations' mean frequency, weighted by what each adds and taken over inverse squares, is 141 cm⁻¹.", "Optical vibrations at Γ, without the longitudinal shift, run from 46 to 771 cm⁻¹, and number 111. The lowest one's kinetic energy is 75% Bi and 21% O, and the highest one's 100% O. With the field that a long polar wave brings, the polar vibrations reach 767 cm⁻¹ at most, so the highest frequency is still the 771 of one that isn't polar."]}, "run_times": {"this_calculation": ["Our DFT code, revPBE+D3 DFPT Γ-point phonons, permittivity and Born charges with their ground state (38 atoms, 3×3×3 k-mesh, 4×4×4 k-mesh for the field's response in a reduced basis): 8.8 min on 16 vCPUs (Intel Xeon)."]}}